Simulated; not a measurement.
{"formula": "Sr4In3", "space_group": "R-3", "property": "orbital make-up of the electronic states", "method": {"name": "r²SCAN, with Löwdin's projections of the states", "program": "our DFT code", "known_error": "In our tests on 61 crystals, our DFT code and VASP agreed within 0.05 eV on a centre and 1 point on a share nine times in ten, but another choice of orbitals often changes a share by 10 to 60% of itself, and typically moves a centre by 0.1 eV, or by 0.3 for an early metal's d and 0.7 for a metal's p."}, "notes": ["Our DFT code projects the states on free atoms' orbitals, made orthogonal by Löwdin's method, and our own script averages over energy, so counts and shares are approximate.", "A shell's centre is the mean energy of the middle 80% of its filled states, over all its element's atoms, and its marks are the means around their 10% and 90% points. Its count includes its share of the bonds, so a formally empty shell has one too.", "Energies are from the Fermi level, and states are counted down to −17 eV. A shell may have gaps between its marks, so its centre is a mean and needn't be a level. Weight in a distant band can pull a mark far out, and the centre too.", "Densities of states are of both spins, and are converged to about 5%, except beside narrow peaks and in dips. Those at the Fermi level are averaged over about 0.1 eV, so beside a steep edge they take in its tail.", "The rest of the states lies in shells that aren't named, such as most elements' outer s, or in no orbital, as between the atoms. Most metals' empty p shells aren't projected on, so their neighbours' counts and shares take in part of that weight.", "The empty d shell of Sr is projected on for the shares, and not for the counts.", "The d shell of Sr is wide enough to take in part of the neighbours' states, so its weight at the Fermi level can be too high.", "These states are calculated without spin–orbit coupling, which would split In 5p."], "structure": {"cell": {"a": 15.541, "c": 7.072}, "sites": [["Sr", "3a", 0, 0, 0], ["Sr", "3b", 0, 0, 0.5], ["Sr", "18f", 0.053, 0.2558, 0.1651], ["In", "18f", 0.046, 0.2188, 0.6707]], "relaxed_in": "r²SCAN", "starting_structure": "a calculated one from the Alexandria database"}, "values": {"filled_shells": {"In 5s": {"electrons_per_atom": 1.6, "centre_eV": -5.06, "lower_mark_eV": -5.9, "upper_mark_eV": -3.2}, "In 5p": {"electrons_per_atom": 2.9, "centre_eV": -1.04, "lower_mark_eV": -2.6, "upper_mark_eV": -0.2}}, "states_at_the_fermi_level_per_eV_per_atom": 0.59, "mean_states_per_eV_per_atom_in_ranges_from_the_fermi_level": {"−1.5 to 0 eV": 0.76, "−0.3 to 0 eV": 0.67, "0 to 0.3 eV": 0.39, "0 to 1.5 eV": 0.64}, "shares_at_the_fermi_level_percent": {"In 5p": 53, "Sr 4d": 40, "In 5s": 2, "the rest": 5}, "states_at_the_fermi_level_per_eV_per_atom_of_its_element": {"Sr 4d": 0.41, "In 5s": 0.034, "In 5p": 0.73}}, "ground_state": {"method": "r²SCAN", "program": "our DFT code", "energy_above_hull_meV_per_atom": 46, "magnetic_order": "none"}, "notes_on_the_results": {"notes": ["Within 1.5 eV of the Fermi level the density of states, per eV and atom and averaged over about 0.1 eV, is highest (1.00) at −0.90 eV. It stays above half of that from −1.68 to +0.08 eV, which reaches beyond those 1.5 eV. Within 1.5 eV of the Fermi level it is lowest (0.23) at +0.30 eV."]}, "run_times": {"this_property": ["Our DFT code, r²SCAN single point with density of states, 2 runs (14 atoms, 6×6×6 k-mesh, 11×11×11 k-mesh for the density of states): 85 to 87 s each on 16 vCPUs (AMD EPYC).", "Of these, the runs added for the analysis of the shells (methods run: r²SCAN) used 23 vCPU-minutes.", "Of these, the runs added for the analysis of the Fermi level (methods run: r²SCAN) used 23 vCPU-minutes.", "A calculation may also rest on runs that weren't added for it."]}}